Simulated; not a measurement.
{"formula": "Si2TeSe3", "space_group": "Cm", "property": "surface energy and band edges", "of": {"face": "(0 0 1)", "terminations": ["Te, with Se at 1.54 Å beneath it as cut", "Se, with Se at 1.18 Å and 2 Si at 1.69 Å beneath it as cut"]}, "method": {"name": "r²SCAN+rVV10 on a slab", "program": "dft"}, "notes": ["The cut breaks no bond between nearest neighbours.", "The slab's two sides differ, so its energy and stress are their means, and any pair of numbers is in the order of the terminations.", "The slab is bare and stoichiometric. A learned potential (PET-OMat) chose its cut.", "The values leave out spin–orbit coupling.", "The remaining notes are on the crystal's structure and ground state.", "The gap in r²SCAN+rVV10 is typically 20 to 30% too narrow, by our tests."], "caution": "Some of these results are doubtful; see the notes after them.", "values": {"mean_surface_energy_J_per_m2": null, "ionisation_energy_eV": null, "electron_affinity_eV": null}, "structure": {"cell": {"a": 11.356, "b": 5.985, "c": 6.254, "beta": 122.02}, "sites": [["Si", "4b", 0, 0.2455, 0], ["Te", "2a", 0.3642, 0, 0.6309], ["Se", "2a", 0.1269, 0, 0.9208], ["Se", "2a", 0.6197, 0, 0.3191], ["Se", "2a", 0.88, 0, 0.0957]], "relaxed_in": "r²SCAN+rVV10", "starting_structure": "a calculated one from the Open Quantum Materials Database", "slab": {"atoms": 24, "thickness_A": 21.2, "surface_cell": {"a": 5.99, "b": 6.42, "gamma": 62.2}}}, "ground_state": {"method": "r²SCAN+rVV10", "program": "dft", "energy_above_hull_meV_per_atom": 31, "magnetic_order": "none"}, "notes_on_the_results": {"notes": ["As cut, the slab has an electric field inside, from a polar cut or from charge that passes between its sides, and it wasn't relaxed. Another termination of this face needn't have one. Such a field tilts a slab's levels, and makes its energy depend on its thickness. So its figures are unreliable, and none is given as a value."], "on_the_method": {"known_error": "None applies, since it gives no value."}}, "run_times": {"this_property": ["The learned potential PET-OMat, first guess at the structure, which DFT may not use (6 atoms): 8 s on 4 vCPUs (AMD EPYC).", "The learned potential PET-OMat, screening and relaxations of candidate slabs, 5 runs (at most 128 atoms): from 37 s (1 face) to 1.9 min (13 faces) on 16 vCPUs, summing to 5.0 min.", "r²SCAN+rVV10 single point, 4 runs (16 k-points, cell with vacuum): from 15 s (24 atoms) to 28 s (30 atoms) on 16 vCPUs (AMD EPYC), summing to 75 s.", "r²SCAN+rVV10 single point, 5 runs: from 17 s (6 atoms, 80 k-points) to 50 s (18 atoms, 16 k-points, cell with vacuum) on 4 vCPUs (AMD EPYC), summing to 2.2 min.", "r²SCAN+rVV10 relaxation in a fixed cell, 2 runs (9 k-points, cell with vacuum): 16 s (24 atoms, 3 steps) and 23 s (18 atoms, 7 steps) on 16 vCPUs (AMD EPYC).", "r²SCAN+rVV10 single point with band energies (24 atoms, 16 k-points, bands at 26 k-points, cell with vacuum): 45 s on 16 vCPUs (AMD EPYC).", "r²SCAN+rVV10 single point with band energies, 2 runs (6 atoms, bands at 1 k-point): 13 s (48 k-points) and 18 s (100 k-points) on 4 vCPUs (AMD EPYC).", "HSE06 single point with band energies (6 atoms, 100 k-points, bands at 2 k-points): 29 s on 16 vCPUs (AMD EPYC).", "HSE06 single point (18 atoms, 9 k-points, cell with vacuum): 3.9 min on 16 vCPUs (AMD EPYC).", "r²SCAN+rVV10 single point, 5 runs (cell with vacuum): from 20 s (30 atoms, 9 k-points) to 34 s (42 atoms, 12 k-points) on 16 vCPUs (AMD EPYC), summing to 2.3 min.", "r²SCAN+rVV10 single point, 2 runs (6 atoms): 9 s (96 k-points) and 10 s (72 k-points) on 4 vCPUs (AMD EPYC).", "r²SCAN+rVV10 relaxation in a fixed cell, 2 runs (9 k-points, cell with vacuum): 33 s (30 atoms, 5 steps) and 67 s (42 atoms, 6 steps) on 16 vCPUs (AMD EPYC).", "r²SCAN+rVV10 single point with band energies (42 atoms, 8 k-points, bands at 18 k-points, cell with vacuum): 71 s on 16 vCPUs (AMD EPYC).", "HSE06 single point (30 atoms, 9 k-points, cell with vacuum): 2.3 min on 16 vCPUs (AMD EPYC).", "Together these used 5.4 vCPU-hours.", "These runs were for 5 cuts of its faces together."]}}